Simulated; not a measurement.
{"material": "amorphous Ga₂Si₂O₇ on GaN", "family": "amorphous insulators on GaN and silicon carbide", "design": {"channel": "GaN", "host": "Ga", "guest": "Si", "share": 0.5, "nitrogen": 0}, "what": "one periodic stack of amorphous Ga₂Si₂O₇ and GaN(0001), with two interfaces", "formula": "Ga142H18N120O86Si22", "method": "Quenched from the melt with the learned potential PET-MAD, and partly relaxed in r²SCAN with the channel's inner planes held. The barriers use this stack's line-up, HSE06 edges for the channel, and dielectric-dependent PBE0 edges for the vibrating glass. The channel is two mirrored halves, whose backs are capped with hydrogen and face each other across a gap.", "check_against_measurements": {"summary": "Barriers for holes were compared with 18 photoemission values from three groups, mostly of simple oxides on GaN. A change of insulator within one group's values was 0.63 eV off, against 1.03 eV for predicting no change, but among the metal oxides alone it was hardly better than predicting no change. Barriers for electrons failed the same check (1.6 eV off, no better than no change), and oxynitrides, the interface's own dipole and the other properties are unchecked.", "properties": {"barrier for holes": {"bar": "missed, with an error in a change of 0.63 eV, where 0.5 was allowed and predicting no change gives 1.03", "least_change_taken_as_resolved": "0.65 eV"}}, "failed": {"barrier for electrons": "an error in a change of 1.63 eV, against a bar of 0.50 and 1.60 for predicting no change"}}, "known_limit": "Against 12 measured cases on GaN and SiC, ten of this method's conduction edges were within about 0.8 eV, as often high as low. MgO's was about 3 eV too low, and that of an oxide of Al and Ti 1.5 eV too high. So a change in the barrier for electrons between insulators was no better than predicting none.", "caveats": ["By our own rule, a cell is partly crystallised if its cations' strongest Bragg peak is over half a perfect crystal's. Glassy ones have 0.15 to 0.4 of it, and some lie between.", "The hybrid's gaps of these glasses can miss those of real films by about 2 eV either way. Silica's is 9.9 eV against a measured 8.9 (Afanas'ev and Stesmans, 2000), and MgO's barriers on GaN are 2.3 eV for holes and 0.1 for electrons, against a measured 1.2 and 2.8 (Supardan and colleagues, 2019)."], "against_photoemission": "This very pair wasn't compared. In the check's Ga₂O₃ on GaN, the insulator's conduction edge over the channel's valence edge is 0.38 eV below one group's measured value, and the barrier for holes is within 0.1 eV of one group's measured value. In the check's SiO₂ on GaN, the barrier for holes is within 0.1 eV of the median of 2 series of measurements (whose values span 1.2 eV). This design may miss by another amount.", "quench_ps": 13.8, "partly_crystallised": false, "strongest_bragg_peak_of_the_cations": 0.245, "barriers_ev": {"electrons": 2.937, "holes": 0.747}, "r2scan_gap_at_one_k_point_ev": 0.69, "largest_force_left_ev_angstrom": 0.066, "structure_from_learned_potential": {"lattice_angstrom": [[9.567, 5.524, 0.0], [-9.567, 5.524, 0.0], [0.0, 0.0, 47.105]], "sites_fractional": [["Ga", 0.997, 0.4961, 0.5968], ["Ga", 0.1589, 0.825, 0.5933], ["Ga", 0.9931, 0.9836, 0.5974], ["Ga", 0.1565, 0.3259, 0.5957], ["Ga", 0.3272, 0.6611, 0.5963], ["Ga", 0.3311, 0.171, 0.5963], ["Ga", 0.4986, 0.5012, 0.5947], ["Ga", 0.6693, 0.8287, 0.5972], ["Ga", 0.4931, 0.9959, 0.5989], ["Ga", 0.661, 0.3267, 0.5944], ["Ga", 0.8323, 0.6781, 0.5942], ["Ga", 0.8261, 0.1597, 0.5934], ["N", 0.1622, 0.6588, 0.5819], ["N", 0.3298, 0.0003, 0.5845], ["N", 0.1618, 0.1638, 0.5828], ["N", 0.3248, 0.4932, 0.5832], ["N", 0.4954, 0.8303, 0.5839], ["N", 0.4972, 0.3337, 0.5815], ["N", 0.6603, 0.6635, 0.5799], ["N", 0.8334, 0.9969, 0.5822], ["N", 0.658, 0.1574, 0.5815], ["N", 0.8311, 0.5015, 0.5851], ["N", 0.0018, 0.832, 0.5786], ["N", 0.995, 0.3317, 0.5817], ["Ga", 0.1663, 0.6652, 0.5404], ["Ga", 0.3338, 0.0007, 0.5414], ["Ga", 0.1656, 0.1658, 0.5412], ["Ga", 0.3322, 0.4992, 0.541], ["Ga", 0.5, 0.8335, 0.5418], ["Ga", 0.4993, 0.3337, 0.5403], ["Ga", 0.6659, 0.667, 0.5397], ["Ga", 0.8337, 0.9986, 0.5409], ["Ga", 0.6649, 0.1643, 0.5403], ["Ga", 0.8336, 0.501, 0.5413], ["Ga", 0.0002, 0.8341, 0.539], ["Ga", 0.9999, 0.3334, 0.5403], ["N", 0.0, 0.5, 0.5269], ["N", 0.1667, 0.8333, 0.5269], ["N", 0.0, 0.0, 0.5269], ["N", 0.1667, 0.3333, 0.5269], ["N", 0.3333, 0.6667, 0.5269], ["N", 0.3333, 0.1667, 0.5269], ["N", 0.5, 0.5, 0.5269], ["N", 0.6667, 0.8333, 0.5269], ["N", 0.5, 0.0, 0.5269], ["N", 0.6667, 0.3333, 0.5269], ["N", 0.8333, 0.6667, 0.5269], ["N", 0.8333, 0.1667, 0.5269], ["Ga", 0.0, 0.5, 0.4854], ["Ga", 0.1667, 0.8333, 0.4854], ["Ga", 0.0, 0.0, 0.4854], ["Ga", 0.1667, 0.3333, 0.4854], ["Ga", 0.3333, 0.6667, 0.4854], ["Ga", 0.3333, 0.1667, 0.4854], ["Ga", 0.5, 0.5, 0.4854], ["Ga", 0.6667, 0.8333, 0.4854], ["Ga", 0.5, 0.0, 0.4854], ["Ga", 0.6667, 0.3333, 0.4854], ["Ga", 0.8333, 0.6667, 0.4854], ["Ga", 0.8333, 0.1667, 0.4854], ["N", 0.1667, 0.6667, 0.4718], ["N", 0.3333, 1.0, 0.4718], ["N", 0.1667, 0.1667, 0.4718], ["N", 0.3333, 0.5, 0.4718], ["N", 0.5, 0.8333, 0.4718], ["N", 0.5, 0.3333, 0.4718], ["N", 0.6667, 0.6667, 0.4718], ["N", 0.8333, 1.0, 0.4718], ["N", 0.6667, 0.1667, 0.4718], ["N", 0.8333, 0.5, 0.4718], ["N", 0.0, 0.8333, 0.4718], ["N", 1.0, 0.3333, 0.4718], ["Ga", 0.1667, 0.6667, 0.4302], ["Ga", 0.3333, 1.0, 0.4302], ["Ga", 0.1667, 0.1667, 0.4302], ["Ga", 0.3333, 0.5, 0.4302], ["Ga", 0.5, 0.8333, 0.4302], ["Ga", 0.5, 0.3333, 0.4302], ["Ga", 0.6667, 0.6667, 0.4302], ["Ga", 0.8333, 1.0, 0.4302], ["Ga", 0.6667, 0.1667, 0.4302], ["Ga", 0.8333, 0.5, 0.4302], ["Ga", 0.0, 0.8333, 0.4302], ["Ga", 1.0, 0.3333, 0.4302], ["N", 0.0, 0.5, 0.4166], ["N", 0.1667, 0.8333, 0.4166], ["N", 0.0, 0.0, 0.4166], ["N", 0.1667, 0.3333, 0.4166], ["N", 0.3333, 0.6667, 0.4166], ["N", 0.3333, 0.1667, 0.4166], ["N", 0.5, 0.5, 0.4166], ["N", 0.6667, 0.8333, 0.4166], ["N", 0.5, 0.0, 0.4166], ["N", 0.6667, 0.3333, 0.4166], ["N", 0.8333, 0.6667, 0.4166], ["N", 0.8333, 0.1667, 0.4166], ["Ga", 0.0, 0.5, 0.3751], ["Ga", 0.1667, 0.8333, 0.3751], ["Ga", 0.0, 0.0, 0.3751], ["Ga", 0.1667, 0.3333, 0.3751], ["Ga", 0.3333, 0.6667, 0.3751], ["Ga", 0.3333, 0.1667, 0.3751], ["Ga", 0.5, 0.5, 0.3751], ["Ga", 0.6667, 0.8333, 0.3751], ["Ga", 0.5, 0.0, 0.3751], ["Ga", 0.6667, 0.3333, 0.3751], ["Ga", 0.8333, 0.6667, 0.3751], ["Ga", 0.8333, 0.1667, 0.3751], ["N", 0.1667, 0.6667, 0.3615], ["N", 0.3333, 1.0, 0.3615], ["N", 0.1667, 0.1667, 0.3615], ["N", 0.3333, 0.5, 0.3615], ["N", 0.5, 0.8333, 0.3615], ["N", 0.5, 0.3333, 0.3615], ["N", 0.6667, 0.6667, 0.3615], ["N", 0.8333, 1.0, 0.3615], ["N", 0.6667, 0.1667, 0.3615], ["N", 0.8333, 0.5, 0.3615], ["N", 0.0, 0.8333, 0.3615], ["N", 1.0, 0.3333, 0.3615], ["H", 0.3333, 1.0, 0.3399], ["H", 0.1667, 0.1667, 0.3399], ["H", 0.3333, 0.5, 0.3399], ["H", 0.5, 0.8333, 0.3399], ["H", 0.6667, 0.6667, 0.3399], ["H", 0.6667, 0.1667, 0.3399], ["H", 0.8333, 0.5, 0.3399], ["H", 0.0, 0.8333, 0.3399], ["H", 1.0, 0.3333, 0.3399], ["Ga", 0.0034, 0.499, 0.0044], ["Ga", 0.174, 0.8348, 0.0039], ["Ga", 0.0106, 0.0066, 0.9992], ["Ga", 0.1708, 0.338, 0.0009], ["Ga", 0.3352, 0.6658, 0.0023], ["Ga", 0.3511, 0.171, 0.9987], ["Ga", 0.4994, 0.5006, 0.9989], ["Ga", 0.6722, 0.837, 0.0065], ["Ga", 0.5068, 0.0041, 0.9971], ["Ga", 0.6714, 0.3363, 0.0012], ["Ga", 0.8428, 0.6715, 0.0003], ["Ga", 0.8346, 0.1671, 0.9991], ["N", 0.1703, 0.6666, 0.0161], ["N", 0.3424, 0.0022, 0.0141], ["N", 0.1796, 0.1723, 0.0116], ["N", 0.3377, 0.5027, 0.0148], ["N", 0.5034, 0.8349, 0.0137], ["N", 0.5075, 0.3412, 0.014], ["N", 0.672, 0.6679, 0.0121], ["N", 0.8417, 0.002, 0.0137], ["N", 0.6679, 0.1674, 0.0132], ["N", 0.8368, 0.5037, 0.0143], ["N", 0.0053, 0.8379, 0.014], ["N", 0.999, 0.3288, 0.015], ["Ga", 0.1672, 0.6667, 0.0567], ["Ga", 0.3357, 0.0015, 0.0553], ["Ga", 0.1692, 0.1677, 0.0543], ["Ga", 0.3339, 0.5001, 0.0557], ["Ga", 0.499, 0.8341, 0.0558], ["Ga", 0.5005, 0.3342, 0.0551], ["Ga", 0.6668, 0.6648, 0.0554], ["Ga", 0.8363, 0.0022, 0.0557], ["Ga", 0.6664, 0.1661, 0.0548], ["Ga", 0.8332, 0.5002, 0.0558], ["Ga", 0.0004, 0.8342, 0.0554], ["Ga", 0.9996, 0.3318, 0.0558], ["N", 0.0, 0.5, 0.0687], ["N", 0.1667, 0.8333, 0.0687], ["N", 0.0, 0.0, 0.0687], ["N", 0.1667, 0.3333, 0.0687], ["N", 0.3333, 0.6667, 0.0687], ["N", 0.3333, 0.1667, 0.0687], ["N", 0.5, 0.5, 0.0687], ["N", 0.6667, 0.8333, 0.0687], ["N", 0.5, 0.0, 0.0687], ["N", 0.6667, 0.3333, 0.0687], ["N", 0.8333, 0.6667, 0.0687], ["N", 0.8333, 0.1667, 0.0687], ["Ga", 0.0, 0.5, 0.1103], ["Ga", 0.1667, 0.8333, 0.1103], ["Ga", 0.0, 0.0, 0.1103], ["Ga", 0.1667, 0.3333, 0.1103], ["Ga", 0.3333, 0.6667, 0.1103], ["Ga", 0.3333, 0.1667, 0.1103], ["Ga", 0.5, 0.5, 0.1103], ["Ga", 0.6667, 0.8333, 0.1103], ["Ga", 0.5, 0.0, 0.1103], ["Ga", 0.6667, 0.3333, 0.1103], ["Ga", 0.8333, 0.6667, 0.1103], ["Ga", 0.8333, 0.1667, 0.1103], ["N", 0.1667, 0.6667, 0.1239], ["N", 0.3333, 1.0, 0.1239], ["N", 0.1667, 0.1667, 0.1239], ["N", 0.3333, 0.5, 0.1239], ["N", 0.5, 0.8333, 0.1239], ["N", 0.5, 0.3333, 0.1239], ["N", 0.6667, 0.6667, 0.1239], ["N", 0.8333, 1.0, 0.1239], ["N", 0.6667, 0.1667, 0.1239], ["N", 0.8333, 0.5, 0.1239], ["N", 0.0, 0.8333, 0.1239], ["N", 1.0, 0.3333, 0.1239], ["Ga", 0.1667, 0.6667, 0.1654], ["Ga", 0.3333, 1.0, 0.1654], ["Ga", 0.1667, 0.1667, 0.1654], ["Ga", 0.3333, 0.5, 0.1654], ["Ga", 0.5, 0.8333, 0.1654], ["Ga", 0.5, 0.3333, 0.1654], ["Ga", 0.6667, 0.6667, 0.1654], ["Ga", 0.8333, 1.0, 0.1654], ["Ga", 0.6667, 0.1667, 0.1654], ["Ga", 0.8333, 0.5, 0.1654], ["Ga", 0.0, 0.8333, 0.1654], ["Ga", 1.0, 0.3333, 0.1654], ["N", 0.0, 0.5, 0.179], ["N", 0.1667, 0.8333, 0.179], ["N", 0.0, 0.0, 0.179], ["N", 0.1667, 0.3333, 0.179], ["N", 0.3333, 0.6667, 0.179], ["N", 0.3333, 0.1667, 0.179], ["N", 0.5, 0.5, 0.179], ["N", 0.6667, 0.8333, 0.179], ["N", 0.5, 0.0, 0.179], ["N", 0.6667, 0.3333, 0.179], ["N", 0.8333, 0.6667, 0.179], ["N", 0.8333, 0.1667, 0.179], ["Ga", 0.0, 0.5, 0.2205], ["Ga", 0.1667, 0.8333, 0.2205], ["Ga", 0.0, 0.0, 0.2205], ["Ga", 0.1667, 0.3333, 0.2205], ["Ga", 0.3333, 0.6667, 0.2205], ["Ga", 0.3333, 0.1667, 0.2205], ["Ga", 0.5, 0.5, 0.2205], ["Ga", 0.6667, 0.8333, 0.2205], ["Ga", 0.5, 0.0, 0.2205], ["Ga", 0.6667, 0.3333, 0.2205], ["Ga", 0.8333, 0.6667, 0.2205], ["Ga", 0.8333, 0.1667, 0.2205], ["N", 0.1667, 0.6667, 0.2341], ["N", 0.3333, 1.0, 0.2341], ["N", 0.1667, 0.1667, 0.2341], ["N", 0.3333, 0.5, 0.2341], ["N", 0.5, 0.8333, 0.2341], ["N", 0.5, 0.3333, 0.2341], ["N", 0.6667, 0.6667, 0.2341], ["N", 0.8333, 1.0, 0.2341], ["N", 0.6667, 0.1667, 0.2341], ["N", 0.8333, 0.5, 0.2341], ["N", 0.0, 0.8333, 0.2341], ["N", 1.0, 0.3333, 0.2341], ["H", 0.3333, 1.0, 0.2558], ["H", 0.1667, 0.1667, 0.2558], ["H", 0.3333, 0.5, 0.2558], ["H", 0.5, 0.8333, 0.2558], ["H", 0.6667, 0.6667, 0.2558], ["H", 0.6667, 0.1667, 0.2558], ["H", 0.8333, 0.5, 0.2558], ["H", 0.0, 0.8333, 0.2558], ["H", 1.0, 0.3333, 0.2558], ["O", 0.57, 0.9984, 0.6838], ["Si", 0.5983, 0.1895, 0.7672], ["O", 0.1813, 0.6845, 0.7351], ["O", 0.1528, 0.525, 0.9179], ["Si", 0.4257, 0.4167, 0.9317], ["O", 0.8963, 0.4329, 0.7276], ["O", 0.152, 0.8354, 0.8658], ["O", 0.0318, 0.1496, 0.9028], ["O", 0.1516, 0.1511, 0.6915], ["O", 0.1709, 0.1457, 0.8041], ["O", 0.4034, 0.2703, 0.8299], ["Si", 0.2108, 0.5091, 0.7875], ["O", 0.5693, 0.5177, 0.8645], ["Si", 0.4426, 0.5407, 0.8726], ["Si", 0.9553, 0.7978, 0.7446], ["O", 0.8826, 0.6791, 0.9604], ["Si", 0.5376, 0.8582, 0.8512], ["Ga", 0.1931, 0.1858, 0.6549], ["O", 0.4208, 0.5188, 0.908], ["O", 0.1552, 0.3899, 0.8132], ["O", 0.0957, 0.8579, 0.7243], ["Ga", 0.3188, 0.1093, 0.8071], ["Ga", 0.7809, 0.8245, 0.6566], ["Si", 0.9657, 0.2902, 0.649], ["O", 0.0732, 0.5105, 0.866], ["O", 0.8868, 0.3837, 0.8196], ["Si", 0.5182, 0.2777, 0.6533], ["O", 0.3111, 0.6613, 0.6363], ["Si", 0.1813, 0.786, 0.7112], ["O", 0.5145, 0.9462, 0.9592], ["O", 0.3456, 0.9098, 0.7045], ["O", 0.9176, 0.2612, 0.6818], ["O", 0.1817, 0.5024, 0.6942], ["O", 0.7038, 0.9469, 0.8428], ["Si", 0.412, 0.0024, 0.6728], ["Ga", 0.3368, 0.8316, 0.9452], ["O", 0.4398, 0.9496, 0.6397], ["O", 0.2698, 0.8216, 0.9113], ["O", 0.5218, 0.5532, 0.6317], ["O", 0.8389, 0.6362, 0.7385], ["O", 0.6954, 0.1391, 0.7841], ["Ga", 0.9924, 0.9806, 0.8008], ["O", 0.4542, 0.1696, 0.9667], ["O", 0.4834, 0.5056, 0.9612], ["O", 0.1586, 0.3801, 0.9644], ["O", 0.1983, 0.6408, 0.7983], ["Si", 0.2294, 0.9211, 0.8934], ["O", 0.9213, 0.5497, 0.7785], ["O", 0.842, 0.8071, 0.6215], ["O", 0.3965, 0.4759, 0.681], ["Ga", 0.0405, 0.8418, 0.9471], ["O", 0.1896, 0.8406, 0.965], ["O", 0.9912, 0.6604, 0.8281], ["Si", 0.9088, 0.169, 0.8898], ["Ga", 0.5921, 0.3917, 0.8437], ["O", 0.3501, 0.08, 0.8896], ["Ga", 0.1571, 0.598, 0.6605], ["O", 0.0144, 0.509, 0.9647], ["O", 0.6762, 0.3586, 0.7609], ["O", 0.4001, 0.5853, 0.7314], ["O", 0.2957, 0.6576, 0.9627], ["O", 0.4777, 0.7002, 0.8637], ["O", 0.3825, 0.5757, 0.785], ["Si", 0.3533, 0.5726, 0.6989], ["O", 0.1143, 0.9408, 0.9143], ["O", 0.5485, 0.1191, 0.7368], ["O", 0.4397, 0.821, 0.7592], ["Ga", 0.526, 0.1181, 0.8789], ["O", 0.0998, 0.0162, 0.6323], ["O", 0.5969, 0.163, 0.921], ["O", 0.2351, 0.9081, 0.8131], ["Ga", 0.7644, 0.0866, 0.6895], ["Si", 0.0876, 0.8218, 0.8343], ["Ga", 0.5168, 0.9519, 0.7257], ["Si", 0.1561, 0.5098, 0.9509], ["O", 0.9683, 0.8411, 0.6728], ["O", 0.3658, 0.2417, 0.6365], ["O", 0.8128, 0.1308, 0.9623], ["O", 0.6167, 0.265, 0.6306], ["O", 0.1299, 0.4279, 0.7594], ["O", 0.1124, 0.7043, 0.6819], ["Si", 0.0155, 0.4755, 0.897], ["Si", 0.8764, 0.5193, 0.8117], ["O", 0.0128, 0.4556, 0.6385], ["O", 0.8456, 0.0025, 0.7877], ["O", 0.2492, 0.9692, 0.6648], ["O", 0.7587, 0.0427, 0.9017], ["O", 0.4247, 0.7312, 0.6878], ["Si", 0.8267, 0.4882, 0.7505], ["Ga", 0.0801, 0.4944, 0.7294], ["O", 0.4789, 0.1672, 0.6783], ["O", 0.0859, 0.7626, 0.6293], ["O", 0.9035, 0.9055, 0.7311], ["O", 0.2943, 0.4199, 0.8599], ["Ga", 0.2595, 0.3114, 0.8286], ["O", 0.6432, 0.8535, 0.6356], ["Si", 0.5624, 0.2596, 0.9413], ["O", 0.932, 0.5533, 0.9094], ["Ga", 0.3339, 0.8205, 0.7955], ["O", 0.7224, 0.4924, 0.8176], ["O", 0.4567, 0.1233, 0.7862], ["O", 0.8491, 0.9887, 0.6772], ["Ga", 0.7701, 0.9231, 0.7522], ["O", 0.8345, 0.1761, 0.6316], ["O", 0.2898, 0.2652, 0.9388], ["Ga", 0.7081, 0.0244, 0.8088], ["Si", 0.5476, 0.5401, 0.6647], ["O", 0.7119, 0.0051, 0.7265], ["O", 0.1132, 0.2884, 0.6379], ["O", 0.0337, 0.998, 0.9604], ["Ga", 0.1304, 0.118, 0.9269], ["O", 0.5955, 0.4259, 0.6688], ["O", 0.7096, 0.3637, 0.9609], ["O", 0.4948, 0.943, 0.873], ["O", 0.9921, 0.8497, 0.7765], ["Ga", 0.4821, 0.8105, 0.653], ["Ga", 0.015, 0.3722, 0.8398], ["Ga", 0.6901, 0.0714, 0.9338], ["O", 0.543, 0.371, 0.9233], ["O", 0.6598, 0.6833, 0.679], ["Ga", 0.9957, 0.9877, 0.697], ["O", 0.633, 0.75, 0.7618], ["Ga", 0.8673, 0.5148, 0.9443], ["Si", 0.0965, 0.8809, 0.6509], ["O", 0.9417, 0.1998, 0.8563], ["Si", 0.4683, 0.6831, 0.7592], ["O", 0.9145, 0.3097, 0.9042], ["O", 0.4862, 0.8711, 0.8181], ["O", 0.0085, 0.9101, 0.8343], ["O", 0.6361, 0.2739, 0.8616]]}, "structure_after_r2scan": {"lattice_angstrom": [[9.567, 5.524, 0.0], [-9.567, 5.524, 0.0], [0.0, 0.0, 47.105]], "sites_fractional": [["Ga", 0.9973, 0.4963, 0.597], ["Ga", 0.1589, 0.8253, 0.5935], ["Ga", 0.9922, 0.9824, 0.5975], ["Ga", 0.1556, 0.3255, 0.5957], ["Ga", 0.3272, 0.6615, 0.5962], ["Ga", 0.3303, 0.1706, 0.5962], ["Ga", 0.4975, 0.5011, 0.5946], ["Ga", 0.6681, 0.8288, 0.5971], ["Ga", 0.4926, 0.9963, 0.599], ["Ga", 0.6601, 0.3264, 0.5941], ["Ga", 0.8318, 0.6779, 0.5942], ["Ga", 0.826, 0.1602, 0.5933], ["N", 0.1618, 0.6591, 0.5817], ["N", 0.3293, 0.0004, 0.5842], ["N", 0.1613, 0.1637, 0.5828], ["N", 0.3239, 0.4931, 0.583], ["N", 0.4947, 0.8309, 0.5836], ["N", 0.4962, 0.3336, 0.5814], ["N", 0.6596, 0.6634, 0.5798], ["N", 0.8333, 0.9971, 0.5822], ["N", 0.6578, 0.1576, 0.5813], ["N", 0.8308, 0.5013, 0.5851], ["N", 0.0015, 0.8316, 0.5786], ["N", 0.995, 0.3323, 0.5815], ["Ga", 0.1661, 0.6652, 0.5405], ["Ga", 0.3338, 0.0008, 0.5415], ["Ga", 0.1656, 0.166, 0.5413], ["Ga", 0.3319, 0.4991, 0.5411], ["Ga", 0.4999, 0.8337, 0.5418], ["Ga", 0.4991, 0.3337, 0.5404], ["Ga", 0.6658, 0.667, 0.5398], ["Ga", 0.8337, 0.9987, 0.541], ["Ga", 0.6647, 0.1642, 0.5404], ["Ga", 0.8337, 0.5011, 0.5415], ["Ga", 0.0002, 0.8342, 0.5391], ["Ga", 0.0001, 0.3337, 0.5404], ["N", 0.0, 0.5, 0.5269], ["N", 0.1667, 0.8333, 0.5269], ["N", 0.0, 0.0, 0.5269], ["N", 0.1667, 0.3333, 0.5269], ["N", 0.3333, 0.6667, 0.5269], ["N", 0.3333, 0.1667, 0.5269], ["N", 0.5, 0.5, 0.5269], ["N", 0.6667, 0.8333, 0.5269], ["N", 0.5, 0.0, 0.5269], ["N", 0.6667, 0.3333, 0.5269], ["N", 0.8333, 0.6667, 0.5269], ["N", 0.8333, 0.1667, 0.5269], ["Ga", 0.0, 0.5, 0.4854], ["Ga", 0.1667, 0.8333, 0.4854], ["Ga", 0.0, 0.0, 0.4854], ["Ga", 0.1667, 0.3333, 0.4854], ["Ga", 0.3333, 0.6667, 0.4854], ["Ga", 0.3333, 0.1667, 0.4854], ["Ga", 0.5, 0.5, 0.4854], ["Ga", 0.6667, 0.8333, 0.4854], ["Ga", 0.5, 0.0, 0.4854], ["Ga", 0.6667, 0.3333, 0.4854], ["Ga", 0.8333, 0.6667, 0.4854], ["Ga", 0.8333, 0.1667, 0.4854], ["N", 0.1667, 0.6667, 0.4718], ["N", 0.3333, 1.0, 0.4718], ["N", 0.1667, 0.1667, 0.4718], ["N", 0.3333, 0.5, 0.4718], ["N", 0.5, 0.8333, 0.4718], ["N", 0.5, 0.3333, 0.4718], ["N", 0.6667, 0.6667, 0.4718], ["N", 0.8333, 1.0, 0.4718], ["N", 0.6667, 0.1667, 0.4718], ["N", 0.8333, 0.5, 0.4718], ["N", 0.0, 0.8333, 0.4718], ["N", 1.0, 0.3333, 0.4718], ["Ga", 0.1667, 0.6667, 0.4302], ["Ga", 0.3333, 1.0, 0.4302], ["Ga", 0.1667, 0.1667, 0.4302], ["Ga", 0.3333, 0.5, 0.4302], ["Ga", 0.5, 0.8333, 0.4302], ["Ga", 0.5, 0.3333, 0.4302], ["Ga", 0.6667, 0.6667, 0.4302], ["Ga", 0.8333, 1.0, 0.4302], ["Ga", 0.6667, 0.1667, 0.4302], ["Ga", 0.8333, 0.5, 0.4302], ["Ga", 0.0, 0.8333, 0.4302], ["Ga", 1.0, 0.3333, 0.4302], ["N", 0.0, 0.5, 0.4166], ["N", 0.1667, 0.8333, 0.4166], ["N", 0.0, 0.0, 0.4166], ["N", 0.1667, 0.3333, 0.4166], ["N", 0.3333, 0.6667, 0.4166], ["N", 0.3333, 0.1667, 0.4166], ["N", 0.5, 0.5, 0.4166], ["N", 0.6667, 0.8333, 0.4166], ["N", 0.5, 0.0, 0.4166], ["N", 0.6667, 0.3333, 0.4166], ["N", 0.8333, 0.6667, 0.4166], ["N", 0.8333, 0.1667, 0.4166], ["Ga", 0.0, 0.5, 0.3751], ["Ga", 0.1667, 0.8333, 0.3751], ["Ga", 0.0, 0.0, 0.3751], ["Ga", 0.1667, 0.3333, 0.3751], ["Ga", 0.3333, 0.6667, 0.3751], ["Ga", 0.3333, 0.1667, 0.3751], ["Ga", 0.5, 0.5, 0.3751], ["Ga", 0.6667, 0.8333, 0.3751], ["Ga", 0.5, 0.0, 0.3751], ["Ga", 0.6667, 0.3333, 0.3751], ["Ga", 0.8333, 0.6667, 0.3751], ["Ga", 0.8333, 0.1667, 0.3751], ["N", 0.1667, 0.6667, 0.3615], ["N", 0.3333, 1.0, 0.3615], ["N", 0.1667, 0.1667, 0.3615], ["N", 0.3333, 0.5, 0.3615], ["N", 0.5, 0.8333, 0.3615], ["N", 0.5, 0.3333, 0.3615], ["N", 0.6667, 0.6667, 0.3615], ["N", 0.8333, 1.0, 0.3615], ["N", 0.6667, 0.1667, 0.3615], ["N", 0.8333, 0.5, 0.3615], ["N", 0.0, 0.8333, 0.3615], ["N", 1.0, 0.3333, 0.3615], ["H", 0.3333, 1.0, 0.3399], ["H", 0.1667, 0.1667, 0.3399], ["H", 0.3333, 0.5, 0.3399], ["H", 0.5, 0.8333, 0.3399], ["H", 0.6667, 0.6667, 0.3399], ["H", 0.6667, 0.1667, 0.3399], ["H", 0.8333, 0.5, 0.3399], ["H", 0.0, 0.8333, 0.3399], ["H", 1.0, 0.3333, 0.3399], ["Ga", 0.003, 0.4999, 0.0037], ["Ga", 0.1731, 0.8358, 0.0033], ["Ga", 0.0098, 0.0069, 0.9988], ["Ga", 0.1704, 0.339, 0.0001], ["Ga", 0.3349, 0.6668, 0.0015], ["Ga", 0.3506, 0.1717, 0.9979], ["Ga", 0.4988, 0.501, 0.9984], ["Ga", 0.6714, 0.8379, 0.0055], ["Ga", 0.5063, 0.0058, 0.9964], ["Ga", 0.6704, 0.3366, 0.0004], ["Ga", 0.8423, 0.672, 0.9997], ["Ga", 0.8341, 0.1679, 0.9987], ["N", 0.17, 0.6676, 0.0157], ["N", 0.3418, 0.0031, 0.0139], ["N", 0.179, 0.1734, 0.0114], ["N", 0.3374, 0.5037, 0.0145], ["N", 0.5028, 0.8357, 0.0134], ["N", 0.507, 0.3415, 0.0137], ["N", 0.6716, 0.6687, 0.0119], ["N", 0.8411, 0.0028, 0.0135], ["N", 0.6675, 0.1684, 0.013], ["N", 0.8364, 0.504, 0.014], ["N", 0.0046, 0.8383, 0.0139], ["N", 0.999, 0.3302, 0.0147], ["Ga", 0.1672, 0.6668, 0.0563], ["Ga", 0.3358, 0.0016, 0.0549], ["Ga", 0.1694, 0.168, 0.054], ["Ga", 0.3338, 0.5002, 0.0553], ["Ga", 0.4989, 0.8342, 0.0554], ["Ga", 0.5005, 0.3341, 0.0548], ["Ga", 0.6668, 0.665, 0.055], ["Ga", 0.8361, 0.0022, 0.0554], ["Ga", 0.6661, 0.1663, 0.0545], ["Ga", 0.833, 0.5002, 0.0554], ["Ga", 0.0003, 0.8342, 0.0552], ["Ga", 0.9996, 0.332, 0.0555], ["N", 0.0, 0.5, 0.0687], ["N", 0.1667, 0.8333, 0.0687], ["N", 0.0, 0.0, 0.0687], ["N", 0.1667, 0.3333, 0.0687], ["N", 0.3333, 0.6667, 0.0687], ["N", 0.3333, 0.1667, 0.0687], ["N", 0.5, 0.5, 0.0687], ["N", 0.6667, 0.8333, 0.0687], ["N", 0.5, 0.0, 0.0687], ["N", 0.6667, 0.3333, 0.0687], ["N", 0.8333, 0.6667, 0.0687], ["N", 0.8333, 0.1667, 0.0687], ["Ga", 0.0, 0.5, 0.1103], ["Ga", 0.1667, 0.8333, 0.1103], ["Ga", 0.0, 0.0, 0.1103], ["Ga", 0.1667, 0.3333, 0.1103], ["Ga", 0.3333, 0.6667, 0.1103], ["Ga", 0.3333, 0.1667, 0.1103], ["Ga", 0.5, 0.5, 0.1103], ["Ga", 0.6667, 0.8333, 0.1103], ["Ga", 0.5, 0.0, 0.1103], ["Ga", 0.6667, 0.3333, 0.1103], ["Ga", 0.8333, 0.6667, 0.1103], ["Ga", 0.8333, 0.1667, 0.1103], ["N", 0.1667, 0.6667, 0.1239], ["N", 0.3333, 1.0, 0.1239], ["N", 0.1667, 0.1667, 0.1239], ["N", 0.3333, 0.5, 0.1239], ["N", 0.5, 0.8333, 0.1239], ["N", 0.5, 0.3333, 0.1239], ["N", 0.6667, 0.6667, 0.1239], ["N", 0.8333, 1.0, 0.1239], ["N", 0.6667, 0.1667, 0.1239], ["N", 0.8333, 0.5, 0.1239], ["N", 0.0, 0.8333, 0.1239], ["N", 1.0, 0.3333, 0.1239], ["Ga", 0.1667, 0.6667, 0.1654], ["Ga", 0.3333, 1.0, 0.1654], ["Ga", 0.1667, 0.1667, 0.1654], ["Ga", 0.3333, 0.5, 0.1654], ["Ga", 0.5, 0.8333, 0.1654], ["Ga", 0.5, 0.3333, 0.1654], ["Ga", 0.6667, 0.6667, 0.1654], ["Ga", 0.8333, 1.0, 0.1654], ["Ga", 0.6667, 0.1667, 0.1654], ["Ga", 0.8333, 0.5, 0.1654], ["Ga", 0.0, 0.8333, 0.1654], ["Ga", 1.0, 0.3333, 0.1654], ["N", 0.0, 0.5, 0.179], ["N", 0.1667, 0.8333, 0.179], ["N", 0.0, 0.0, 0.179], ["N", 0.1667, 0.3333, 0.179], ["N", 0.3333, 0.6667, 0.179], ["N", 0.3333, 0.1667, 0.179], ["N", 0.5, 0.5, 0.179], ["N", 0.6667, 0.8333, 0.179], ["N", 0.5, 0.0, 0.179], ["N", 0.6667, 0.3333, 0.179], ["N", 0.8333, 0.6667, 0.179], ["N", 0.8333, 0.1667, 0.179], ["Ga", 0.0, 0.5, 0.2205], ["Ga", 0.1667, 0.8333, 0.2205], ["Ga", 0.0, 0.0, 0.2205], ["Ga", 0.1667, 0.3333, 0.2205], ["Ga", 0.3333, 0.6667, 0.2205], ["Ga", 0.3333, 0.1667, 0.2205], ["Ga", 0.5, 0.5, 0.2205], ["Ga", 0.6667, 0.8333, 0.2205], ["Ga", 0.5, 0.0, 0.2205], ["Ga", 0.6667, 0.3333, 0.2205], ["Ga", 0.8333, 0.6667, 0.2205], ["Ga", 0.8333, 0.1667, 0.2205], ["N", 0.1667, 0.6667, 0.2341], ["N", 0.3333, 1.0, 0.2341], ["N", 0.1667, 0.1667, 0.2341], ["N", 0.3333, 0.5, 0.2341], ["N", 0.5, 0.8333, 0.2341], ["N", 0.5, 0.3333, 0.2341], ["N", 0.6667, 0.6667, 0.2341], ["N", 0.8333, 1.0, 0.2341], ["N", 0.6667, 0.1667, 0.2341], ["N", 0.8333, 0.5, 0.2341], ["N", 0.0, 0.8333, 0.2341], ["N", 1.0, 0.3333, 0.2341], ["H", 0.3333, 1.0, 0.2558], ["H", 0.1667, 0.1667, 0.2558], ["H", 0.3333, 0.5, 0.2558], ["H", 0.5, 0.8333, 0.2558], ["H", 0.6667, 0.6667, 0.2558], ["H", 0.6667, 0.1667, 0.2558], ["H", 0.8333, 0.5, 0.2558], ["H", 0.0, 0.8333, 0.2558], ["H", 1.0, 0.3333, 0.2558], ["O", 0.5676, 0.9946, 0.6829], ["Si", 0.594, 0.1887, 0.7662], ["O", 0.1811, 0.6808, 0.7342], ["O", 0.1519, 0.5276, 0.9174], ["Si", 0.4221, 0.4143, 0.9316], ["O", 0.8909, 0.4332, 0.7271], ["O", 0.1504, 0.8375, 0.8654], ["O", 0.0378, 0.1629, 0.9029], ["O", 0.1486, 0.1512, 0.6913], ["O", 0.1671, 0.1458, 0.8032], ["O", 0.4053, 0.276, 0.8266], ["Si", 0.2053, 0.5071, 0.7866], ["O", 0.5656, 0.5159, 0.8645], ["Si", 0.4379, 0.5381, 0.8723], ["Si", 0.9526, 0.7967, 0.7445], ["O", 0.8815, 0.6797, 0.96], ["Si", 0.5329, 0.8562, 0.8511], ["Ga", 0.1907, 0.1835, 0.6548], ["O", 0.4128, 0.5126, 0.9077], ["O", 0.1506, 0.3894, 0.8125], ["O", 0.0933, 0.8547, 0.7245], ["Ga", 0.3164, 0.1104, 0.8054], ["Ga", 0.78, 0.8248, 0.6565], ["Si", 0.9645, 0.2903, 0.6492], ["O", 0.0742, 0.5145, 0.8653], ["O", 0.8829, 0.3857, 0.8198], ["Si", 0.5168, 0.2779, 0.6533], ["O", 0.3102, 0.6637, 0.6357], ["Si", 0.1805, 0.785, 0.7113], ["O", 0.5133, 0.947, 0.9586], ["O", 0.3449, 0.9112, 0.7048], ["O", 0.9139, 0.2602, 0.6818], ["O", 0.1764, 0.4979, 0.6938], ["O", 0.6987, 0.9443, 0.8424], ["Si", 0.4123, 0.0031, 0.673], ["Ga", 0.3352, 0.8345, 0.9447], ["O", 0.4382, 0.9504, 0.6393], ["O", 0.2646, 0.8228, 0.9111], ["O", 0.5185, 0.5537, 0.6313], ["O", 0.8348, 0.6357, 0.7384], ["O", 0.6863, 0.1377, 0.7848], ["Ga", 0.9882, 0.9813, 0.8008], ["O", 0.4565, 0.1697, 0.9665], ["O", 0.4832, 0.506, 0.9607], ["O", 0.1584, 0.3826, 0.9637], ["O", 0.1922, 0.6396, 0.7965], ["Si", 0.2261, 0.9231, 0.8929], ["O", 0.9184, 0.549, 0.7782], ["O", 0.8411, 0.8061, 0.6214], ["O", 0.3926, 0.4741, 0.6807], ["Ga", 0.038, 0.8424, 0.9462], ["O", 0.188, 0.844, 0.9645], ["O", 0.99, 0.6636, 0.8275], ["Si", 0.9102, 0.1744, 0.8894], ["Ga", 0.5895, 0.3935, 0.8427], ["O", 0.3471, 0.0819, 0.8893], ["Ga", 0.1592, 0.5996, 0.6606], ["O", 0.0134, 0.5109, 0.9641], ["O", 0.671, 0.3584, 0.7609], ["O", 0.3991, 0.5854, 0.7311], ["O", 0.2949, 0.66, 0.9622], ["O", 0.4738, 0.6985, 0.8639], ["O", 0.3767, 0.5728, 0.7845], ["Si", 0.3482, 0.5694, 0.6989], ["O", 0.1097, 0.9423, 0.9137], ["O", 0.5605, 0.1249, 0.7349], ["O", 0.4378, 0.8203, 0.759], ["Ga", 0.5221, 0.1178, 0.8781], ["O", 0.1001, 0.0146, 0.6321], ["O", 0.5966, 0.1646, 0.9203], ["O", 0.2314, 0.9095, 0.8126], ["Ga", 0.7619, 0.0849, 0.6899], ["Si", 0.085, 0.8246, 0.8339], ["Ga", 0.5147, 0.9504, 0.7262], ["Si", 0.1554, 0.5124, 0.9503], ["O", 0.9669, 0.8413, 0.6728], ["O", 0.3644, 0.2417, 0.6364], ["O", 0.8114, 0.1337, 0.9618], ["O", 0.6128, 0.2637, 0.63], ["O", 0.1254, 0.4235, 0.7586], ["O", 0.1144, 0.7085, 0.6812], ["Si", 0.0155, 0.4799, 0.8963], ["Si", 0.8737, 0.5216, 0.8115], ["O", 0.0146, 0.4563, 0.6384], ["O", 0.8409, 0.0026, 0.7875], ["O", 0.2502, 0.9717, 0.6647], ["O", 0.7624, 0.0453, 0.9016], ["O", 0.4145, 0.726, 0.6869], ["Si", 0.8218, 0.4874, 0.7504], ["Ga", 0.0739, 0.4908, 0.729], ["O", 0.4805, 0.1685, 0.6782], ["O", 0.0856, 0.7631, 0.6292], ["O", 0.9001, 0.9031, 0.7306], ["O", 0.2919, 0.4179, 0.8588], ["Ga", 0.2577, 0.3124, 0.8271], ["O", 0.6425, 0.8546, 0.6352], ["Si", 0.5618, 0.26, 0.9408], ["O", 0.9333, 0.5593, 0.9087], ["Ga", 0.3282, 0.8189, 0.7956], ["O", 0.7201, 0.4972, 0.8169], ["O", 0.4413, 0.1135, 0.7818], ["O", 0.8489, 0.9906, 0.6764], ["Ga", 0.7669, 0.9188, 0.7523], ["O", 0.834, 0.1789, 0.6313], ["O", 0.2881, 0.262, 0.94], ["Ga", 0.704, 0.0235, 0.8087], ["Si", 0.5438, 0.5402, 0.6645], ["O", 0.7069, 0.9961, 0.726], ["O", 0.1101, 0.2852, 0.6375], ["O", 0.0294, 0.997, 0.9601], ["Ga", 0.1274, 0.1191, 0.9269], ["O", 0.5948, 0.4279, 0.6679], ["O", 0.7087, 0.3665, 0.9601], ["O", 0.4928, 0.9431, 0.8732], ["O", 0.9881, 0.851, 0.7764], ["Ga", 0.4826, 0.813, 0.6532], ["Ga", 0.0134, 0.3748, 0.8393], ["Ga", 0.6904, 0.0738, 0.9331], ["O", 0.5382, 0.3682, 0.9227], ["O", 0.6552, 0.6846, 0.6785], ["Ga", 0.9931, 0.9879, 0.6971], ["O", 0.6294, 0.7462, 0.7619], ["Ga", 0.8663, 0.5166, 0.9434], ["Si", 0.0968, 0.8796, 0.6514], ["O", 0.9402, 0.202, 0.8559], ["Si", 0.4649, 0.6814, 0.7592], ["O", 0.9119, 0.3143, 0.9034], ["O", 0.4788, 0.8674, 0.8183], ["O", 0.0056, 0.9124, 0.8343], ["O", 0.6301, 0.2712, 0.8599]]}, "definitions": "The barrier for holes is the channel's valence edge less the insulator's, and that for electrons is the insulator's conduction edge less the channel's. By our own rule, the glass's valence edge passes over one filled level for every 20 anions, which in oxides usually puts it 0.2 to 0.7 eV under the highest, and with nitrogen can put it further. Its conduction edge passes over up to as many empty levels that are spread over fewer than ten atoms.", "run_times": ["r²SCAN and HSE06 on the channel's crystal (4 atoms): 11 s on 16 vCPUs (Intel Xeon).", "melt, quench and vibrations of the glass with PET-MAD, 6 runs (121 atoms): 2,472 to 2,570 s each on 4 vCPUs (AMD EPYC).", "r²SCAN relaxation of the glass in the DFT code, 6 runs (121 atoms): 271 to 536 s each on 16 vCPUs (AMD EPYC, Intel Xeon).", "levels of the glass in the DFT code, once with HSE06 and twice with dielectric-dependent PBE0, 6 runs (121 atoms): 306 to 722 s each on 16 vCPUs (AMD EPYC).", "melt and quench of the insulator on the channel with PET-MAD, 10 runs (298 atoms): 1,031 to 2,038 s each on 16 vCPUs (AMD EPYC, Intel Xeon).", "r²SCAN relaxation of the stack in the DFT code, 10 runs (388 atoms): 245 to 901 s each on 16 vCPUs (AMD EPYC, Intel Xeon)."]}